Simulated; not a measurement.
{"formula": "NaTiS2", "space_group": "R-3m", "property": "plasma frequency and Fermi velocity", "method": {"name": "r²SCAN", "program": "The DFT code and BoltzTraP2 26.3.1", "known_error": "In our tests on 28 metals, its plasma frequencies missed the measured ones by 13% in the median and were mostly too high, most of all in the magnets Fe and FeSn, at 1.7 and 2.6 times the measured."}, "notes": ["BoltzTraP2 interpolated the bands from 484 irreducible k-points. The sums over the Fermi surface are at 300 K, without spin–orbit coupling. The plasma frequency is Drude's, unscreened. All electrons are taken to have one mean free path λ, which isn't calculated. Correlations that make electrons heavier are left out.", "These are the figures of the magnetic order that is given, and can change much with that order.", "The remaining notes are on the crystal's structure and ground state.", "Without a U, r²SCAN can turn an insulating sulfide or selenide with moments into a metal, as r²SCAN did GaV₄S₈ in our tests, though most such metals had no gap in HSE06 either.", "r²SCAN can give a metal moments that are too large, or that the real one lacks, and can choose the wrong order."], "caution": "Some of these results are doubtful; see the notes after them.", "values": {"plasma_frequency_eV": 1.66, "rms_fermi_velocity_1e5_m_per_s": 2.74, "resistivity_times_mean_free_path_1e-16_ohm_m2": 50.2, "lowest_plasma_frequency_eV": 0.06, "highest_plasma_frequency_eV": 2.03, "resistivity_times_mean_free_path_along_best_axis_1e-16_ohm_m2": 33.5, "resistivity_times_mean_free_path_along_worst_axis_1e-16_ohm_m2": null}, "structure": {"cell": {"a": 3.587, "c": 19.765}, "sites": [["Na", "3a", 0, 0, 0], ["Ti", "3b", 0, 0, 0.5], ["S", "6c", 0, 0, 0.2374]], "relaxed_in": "r²SCAN", "starting_structure": "a calculated one from the Materials Project"}, "ground_state": {"method": "r²SCAN", "program": "dft", "energy_above_hull_meV_per_atom": 0, "magnetic_order": "antiferromagnetic", "kind_of_order_is_decided_in_this_method": false}, "notes_on_the_results": {"notes": ["The plasma frequency is 2.03 eV in the ab plane and 0.06 along c, with a root mean square of 1.66. On their own k-mesh, these sums have 0.26 states per eV and atom at the Fermi level.", "The resistivity times λ is 33.5 × 10⁻¹⁶ Ω m² in the ab plane and 35000 along c, with a harmonic mean of 50.2. A product of over 999 isn't given as a value, since it is only rough, and the k-mesh's noise can make it far too low.", "A plasma frequency under 0.2 eV may be mostly the k-mesh's noise.", "The remaining notes are on the crystal's structure and ground state.", "The magnetic order is undecided, since the lowest states are too close to rank with confidence.", "The Ti ions lie on a symmetry axis and, by a rough count from the net moment, may have their d level partly filled, and no run started from a Jahn–Teller distortion that alternates from ion to ion. So r²SCAN could have missed a gap that needs such a distortion, or an order of the orbitals or charges."]}, "run_times": {"this_property": ["r²SCAN single point with band energies, 5 runs (8 atoms, 1,600 k-points, spin-polarised): from 8 s (bands at 165 k-points) to 21 s (bands at 320 k-points) on 16 vCPUs, summing to 83 s.", "BoltzTraP2, band interpolation and Boltzmann transport, 3 runs (8 atoms, 6 bands): from 3 s (72 irreducible k-points) to 4 s (484 irreducible k-points) on 4 vCPUs (AMD EPYC), summing to 10 s.", "Together these used 23 vCPU-minutes."]}}